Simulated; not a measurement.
{"formula": "RbGdTe4", "space_group": "P4/nbm", "property": "dielectric response", "method": {"name": "r²SCAN+rVV10 finite displacements for the vibrations and the Born charges, by forces and Berry phases, and PBEsol perturbation theory for the electronic permittivity, at 0 K, in its magnetic order and averaged over that order's domains", "program": "dft", "known_error": "In our tests on magnetic insulators, nearly all with a U, PBEsol's electronic permittivity on its own structures was typically 17% above the measured one (17 crystals, whose mean errors ran from 5 to 40%), and in CrN, where it stood in as it does here, both permittivities were about 35% above those of one measured film."}, "notes": ["The indices and the reflectance, at normal incidence, hold well below the gap and above the vibrations, and the polarisability is by Clausius and Mossotti's relation. A single permittivity is a mean over directions, and the single index and the reflectance follow from the mean electronic permittivity. The principal indices are listed lowest first, and the birefringence is their spread.", "Tensors have x along a and y in the plane of a and b, and a Born tensor is that of the atom at its site's listed position, with a row for each direction of the field.", "The listed frequencies are harmonic, at Γ and transverse, with each degenerate set given once. Stability away from Γ wasn't calculated.", "The values leave out spin–orbit coupling.", "The remaining notes are on the crystal's structure and ground state.", "r²SCAN+rVV10 can choose the wrong magnetic order, or give one to a crystal that really has none."], "caution": "Some of these results are doubtful; see the notes after them.", "structure": {"origin_choice": 2, "cell": {"a": 6.871, "c": 8.988}, "sites": [["Rb", "2a", 0.25, 0.25, 0], ["Gd", "2b", 0.25, 0.25, 0.5], ["Te", "8m", 0.1061, 0.8939, 0.2949]], "relaxed_in": "r²SCAN+rVV10", "starting_structure": "a measured one from the Crystallography Open Database"}, "values": {"static_permittivity": 14.3, "electronic_permittivity": 11.4, "ionic_permittivity": 2.85, "refractive_index": 3.38, "principal_refractive_indices": [2.238, 3.826, 3.826], "birefringence": 1.587, "reflectance_below_the_gap": 0.295, "electronic_polarisability_Å3_per_formula_unit": 39.3, "static_permittivity_tensor": [[18.0, 0, 0], [0, 18.0, 0], [0, 0, 6.88]], "electronic_permittivity_tensor": [[14.6, 0, 0], [0, 14.6, 0], [0, 0, 5.01]], "born_charges_e": [{"site": "Rb", "mean": 1.37, "tensor": [[1.07, 0, 0], [0, 1.07, 0], [0, 0, 1.99]]}, {"site": "Gd", "mean": 2.95, "tensor": [[3.68, 0, 0], [0, 3.68, 0], [0, 0, 1.47]]}, {"site": "Te", "mean": -1.08, "tensor": [[-1.19, -1.16, 0.46], [-1.16, -1.19, -0.46], [0.01, -0.01, -0.86]]}], "infrared_active_frequencies_cm-1": [59, 83, 87, 96, 124, 130, 169], "permittivity_that_each_adds": [0.29, 0.03, 0.1, 0.53, 1.81, 0.09, 0.0], "other_optical_frequencies_cm-1": [37, 50, 58, 73, 77, 78, 84, 89, 91, 96, 108, 113, 115, 123, 169, 179, 181], "highest_polar_longitudinal_frequency_cm-1": 169}, "ground_state": {"method": "r²SCAN+rVV10", "program": "dft", "energy_above_hull_meV_per_atom": 0, "magnetic_order": "antiferromagnetic"}, "notes_on_the_results": {"notes": ["Perturbation theory here doesn't take r²SCAN with spin, so the electronic permittivity is PBEsol's, on the same structure. HSE06 gave no electronic permittivity. One of its runs stopped before its end. So PBEsol stood in for HSE06. In our tests PBEsol+U's value was 8 to 34% above HSE06's in seven magnets, and 81% in one with a narrow gap, so it doesn't compare well with another crystal's in HSE06.", "Of the 2.85 that the ions add to the mean permittivity, 1.81 comes from the vibration at 124 cm⁻¹ (kinetic energy 59% Gd and 40% Te), 0.53 from that at 96 cm⁻¹ (86% Rb and 14% Te) and 0.29 from that at 59 cm⁻¹ (81% Rb and 16% Te). The polar vibrations' mean frequency, weighted by what each adds and taken over inverse squares, is 101 cm⁻¹.", "The lowest optical vibration's kinetic energy is 68% Te and 27% Gd, and the highest one's 100% Te.", "With so narrow a gap the electronic permittivity can be far off.", "The structure's symmetry forbids piezoelectricity.", "For comparison, the crystal was relaxed again and calculated wholly in PBEsol, without dispersion forces. Its volume there is 2.2% smaller. Its gap on the k-mesh is then 0.25 eV. That gives a mean electronic permittivity of 12.56 and a static one of 16.0, with the lowest vibration at 20 cm⁻¹. That relaxation, and any run in PBEsol with phonons or Berry phases, count in this record's times, but not in its values.", "The remaining notes are on the crystal's structure and ground state.", "In r²SCAN+rVV10, a gap as narrow as this crystal's is often half the real one, or less."]}, "run_times": {"this_property": ["r²SCAN+rVV10 finite-difference Γ-point phonons with their ground state (24 atoms, 72 k-points, spin-polarised): 23 min on 16 vCPUs (AMD EPYC).", "r²SCAN+rVV10 single point with Berry-phase polarisation, 13 runs (24 atoms, 4×4×4 k-mesh, spin-polarised): 31 s to 2.8 min each on 16 vCPUs (AMD EPYC), summing to 27 min.", "HSE06 single point (24 atoms, 16 k-points, spin-polarised): 5.3 min on 16 vCPUs (AMD EPYC).", "HSE06 DFPT permittivity and Born charges with their ground state, unfinished (24 atoms, 16 k-points, spin-polarised): 10 h on 32 vCPUs (AMD EPYC).", "PBEsol single point (24 atoms, 16 k-points, spin-polarised): 23 s on 4 vCPUs (AMD EPYC).", "PBEsol single point, 3 runs (24 atoms, spin-polarised): from 19 s (72 k-points) to 24 s (4×4×4 k-mesh) on 16 vCPUs (AMD EPYC), summing to 62 s.", "PBEsol single point with band energies, 6 runs (24 atoms, spin-polarised): from 29 s (72 k-points, bands at 15 k-points) to 50 s (72 k-points, bands at 31 k-points) on 16 vCPUs (AMD EPYC), summing to 4.3 min.", "PBEsol DFPT permittivity and Born charges with their ground state (24 atoms, 72 k-points, further k-points of its own for the field's response, spin-polarised): 10 min on 16 vCPUs (AMD EPYC).", "PBEsol relaxation (24 atoms, 3×3×3 k-mesh, spin-polarised, 7 steps): 28 s on 16 vCPUs (AMD EPYC).", "PBEsol DFPT Γ-point phonons, permittivity and Born charges with their ground state (24 atoms, 48 k-points, 320-point k-mesh for the field's response in a reduced basis, spin-polarised): 60 min on 32 vCPUs (Intel Xeon).", "Together these used 371 vCPU-hours."]}}